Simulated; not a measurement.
{"formula": "HfZrCoCu", "space_group": "Amm2", "property": "magnetocrystalline anisotropy and orbital moments", "method": {"name": "r²SCAN with spin–orbit coupling, in the projected form, by second variation, summed by tetrahedra", "program": "dft", "known_error": "On 20 ferromagnetic metals in our tests, given their measured structures and orders, it had the measured easy direction for 16 and the anisotropy constant within a factor of two for 10, but another order can reverse its sign. r²SCAN has no unique form for spins that can tilt. On 60 random magnets with small cells, in the DFT code but with smearing, older PAW data and coarser k-meshes, the spin–orbit part in its multicollinear form, which we trust less, differed from the projected form's by a median of 21%, and had the other sign for 6. In the projected form, second variation came within 10% of self-consistent runs for 56 of the 58 of those that had both."}, "notes": ["With so heavy an element, second variation can be a third off a self-consistent result.", "The anisotropy is for 0 K, and includes the dipolar energy. We haven't tested the orbital moments against measurements.", "The remaining notes are on the crystal's structure and ground state.", "r²SCAN puts the magnetic metals Cr, Fe and Co too low in energy beside many of their compounds, so one that has been made can seem unstable, most of all where that element is among its competing phases.", "r²SCAN can give a metal moments that are too large, or that the real one lacks, and can choose the wrong order."], "values": {"anisotropy_constant_MJ_per_m3": 0.31, "anisotropy_energy_meV_per_magnetic_atom": 0.13, "easy_axis": "a", "hard_axis": "b", "direction_is_clear_of_the_k_point_error": true, "orbital_moments_μB": {"spins along a": {"Co": 0.045}, "spins along c": {"Co": 0.06}}}, "structure": {"cell": {"a": 4.16, "b": 3.224, "c": 9.947}, "sites": [["Hf", "2a", 0, 0, 0], ["Zr", "2b", 0.5, 0, 0.2829], ["Co", "2b", 0.5, 0, 0.5564], ["Cu", "2a", 0, 0, 0.7199]], "relaxed_in": "r²SCAN", "starting_structure": "a calculated one from the Alexandria database"}, "ground_state": {"method": "r²SCAN", "program": "dft", "energy_above_hull_meV_per_atom": 79, "magnetic_order": "antiferromagnetic"}, "notes_on_the_results": {"notes": ["In the calculated order, spins are parallel out to 3.22 Å, and opposed in all of the Co–Co pairs at 4.16 Å and in all at 5.23 Å. The real crystal's pattern can be another.", "Spin–orbit coupling is added to the collinear state by second variation. In r²SCAN the spin moments within atomic spheres are Co ±1.09 μB.", "The easiest direction is a. Spins along c cost 0.131 meV per magnetic atom more, and along b, the hardest, 0.386. The barrier between the first two is K = 0.314 MJ/m³, to within about 0.072 from the k-points and how they are summed.", "In meV per magnetic atom, the energy along c less that along a is made of +0.102 from spin–orbit coupling in second variation with smearing, +0.031 from removing the smearing and −0.002 from the dipolar fields between the atoms (without a sample's shape). Half the change in each element's spin–orbit energy is Hf +0.172, Zr −0.053, Co −0.017, Cu +0.003. That splits what two elements cause together equally between them, and would add up to the first part if second order were exact.", "Orbital moments are means over a site's atoms, projected on orthogonalised (Löwdin) atomic orbitals, in second variation, and positive where parallel to the atom's spin.", "The dipolar part is summed over the spin density of the run without spin–orbit coupling. It leaves out each atom's field on itself, taking an atom to be all the points that lie nearest to it.", "In its projected form, r²SCAN sees the spin density only along the direction that is being tested, so a tilt of the spins away from that direction has no exchange field.", "The finest k-mesh has 3,000 points. The directions' energies are summed on it by tetrahedra, which have no smearing but converge more slowly with the k-mesh. The density, the spin and orbital moments and the elements' shares have a Gaussian smearing of 0.1 eV. The PAW data and the cutoff, of 561 eV, are the defaults of the DFT code."]}, "run_times": {"this_property": ["r²SCAN single point (8 atoms, 375 k-points, spin-polarised): 63 s on 4 vCPUs (Intel Xeon).", "NumPy and SciPy, dipolar sum over the spin density: 3 s on 4 vCPUs (Intel Xeon).", "r²SCAN single point with force-theorem magnetic anisotropy, continued from the converged state (8 atoms, 375 k-points, 3,000-point k-mesh for the non-self-consistent bands, spin-polarised): 6.7 min on 4 vCPUs (Intel Xeon).", "Together these used 31 vCPU-minutes."]}}